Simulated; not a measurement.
{"formula": "BeCdGe2P4", "space_group": "I-4", "property": "lattice thermal conductivity", "of": {"temperature_K": 600}, "method": {"name": "the phonons' Boltzmann equation with three-phonon, four-phonon and isotope scattering, and wave-like tunnelling between branches, on forces from r²SCAN", "program": "The DFT code, phono3py 4.13 and FourPhonon 1.3, with our own scripts for the force constants", "known_error": "In our test of r²SCAN near 300 K on 44 crystals that are bonded in three dimensions, it lay typically 13% above single crystals' measured values and 50% above polycrystals', and one in ten was off by a factor of 2."}, "notes": ["Be and Cd are ordered here on sites with like surroundings, over which a real sample may mix them at random. The conductivity is the ordered model's. Scattering by disorder is left out, so the disordered alloy's may be several times lower, above all where it mixes unlike masses.", "The conductivity is a mean over directions, for the perfect lattice as it is at 0 K, whether or not that survives to this temperature.", "The force constants were fitted to the forces in 178 randomly displaced supercells, with Born charges found by perturbation theory with r²SCAN.", "The strongest bonds set the cubic forces' share, which says little of a loosely held atom.", "The carriers' medians are weighted by the heat that each mode carries, and that of the free path needn't be the product of the other two. These medians follow whichever modes still carry the heat, so more scattering can raise them.", "Branches are counted from the lowest at each wavevector.", "The phonons' mesh has 1,210 wavevectors, and a listed mode's share of the heat is that of all its equivalent wavevectors together. The modes nearest Γ also stand for the longer waves that the mesh misses, so their shares, and those of the lowest frequencies, depend on the mesh.", "Tunnelling between branches is in the conductivity, and is left out of the shares of the heat and of the medians.", "The grains' walls are taken to scatter every phonon. The values by axis within one grain have the bulk crystal's tunnelling.", "An element's sites are numbered in the order in which the structure lists them.", "Wavevectors q are in the reciprocal axes of the conventional cell.", "The remaining notes are on the crystal's structure and ground state.", "The gap in r²SCAN is typically 20 to 30% too narrow, by our tests."], "structure": {"cell": {"a": 5.444, "c": 10.735}, "sites": [["Be", "2a", 0, 0, 0], ["Cd", "2c", 0, 0.5, 0.25], ["Ge", "2b", 0, 0, 0.5], ["Ge", "2d", 0, 0.5, 0.75], ["P", "8g", 0.2247, 0.2538, 0.8854]], "relaxed_in": "r²SCAN", "starting_structure": "a calculated one from the Open Quantum Materials Database"}, "values": {"conductivity_W_per_m_K": 9.1, "conductivity_by_axis_W_per_m_K": {"a": 9.7, "b": 9.7, "c": 7.9}, "isotopically_pure_conductivity_W_per_m_K": 9.4, "conductivity_in_100_nm_grains_W_per_m_K": 3.9, "conductivity_by_axis_within_one_100_nm_grain_W_per_m_K": {"a": 4.3, "b": 4.3, "c": 3.2}, "frequency_below_which_heat_is_carried_in_100_nm_grains_cm-1": {"50%": 65, "90%": 151}, "percent_of_heat_by_the_lowest_three_branches_in_100_nm_grains": 70, "lattice_thermal_diffusivity_mm2_per_s": 4.6, "isochoric_heat_capacity_MJ_per_m3_K": 1.99, "heat_carriers": {"median_free_path_nm": 150, "median_speed_km_per_s": 2.9, "median_lifetime_ps": 47, "percent_of_heat_capacity_that_carries_half_the_heat": 0.38}, "frequency_below_which_heat_is_carried_cm-1": {"50%": 47, "90%": 115}, "percent_of_heat_by_frequency_cm-1": {"0 to 40": 37, "40 to 60": 30, "60 to 80": 18, "80 to 100": 2, "100 to 120": 5, "120 to 140": 2, "140 to 160": 3, "over 160": 3}, "percent_of_heat_by_branch": {"1": 34, "2": 25, "3": 27, "4": 1, "5": 2, "6": 3, "7 to 24": 7}, "modes_that_carry_the_most_heat": [{"branch": 3, "at": "q = (1/11, 0, 0)", "equivalent_wavevectors": 4, "frequency_cm-1": 31, "speed_km_per_s": 5.5, "lifetime_ps": 150, "percent_of_heat": 7.5}, {"branch": 1, "at": "q = (1/11, 0, 1/5)", "equivalent_wavevectors": 8, "frequency_cm-1": 24, "speed_km_per_s": 2.8, "lifetime_ps": 240, "percent_of_heat": 5.9}, {"branch": 3, "at": "q = (1/11, 0, 1/5)", "equivalent_wavevectors": 8, "frequency_cm-1": 49, "speed_km_per_s": 5.4, "lifetime_ps": 58, "percent_of_heat": 5.3}, {"branch": 1, "at": "q = (1/11, 0, 0)", "equivalent_wavevectors": 4, "frequency_cm-1": 21, "speed_km_per_s": 3.7, "lifetime_ps": 140, "percent_of_heat": 3.1}, {"branch": 1, "at": "q = (1/11, 1/11, 0)", "equivalent_wavevectors": 4, "frequency_cm-1": 23, "speed_km_per_s": 2.8, "lifetime_ps": 270, "percent_of_heat": 3.1}, {"branch": 3, "at": "q = (0, 0, 1/5)", "equivalent_wavevectors": 2, "frequency_cm-1": 34, "speed_km_per_s": 5.4, "lifetime_ps": 100, "percent_of_heat": 3.0}, {"branch": 3, "at": "q = (1/11, 1/11, 1/5)", "equivalent_wavevectors": 8, "frequency_cm-1": 61, "speed_km_per_s": 5.2, "lifetime_ps": 38, "percent_of_heat": 2.9}, {"branch": 3, "at": "q = (1/11, 1/11, 0)", "equivalent_wavevectors": 4, "frequency_cm-1": 47, "speed_km_per_s": 5.5, "lifetime_ps": 53, "percent_of_heat": 2.4}], "heat_capacity_weighted_anharmonic_linewidth_percent_of_frequency": 1.3, "cubic_forces_at_classical_thermal_displacements_percent_of_harmonic": 22, "four_phonon_percent_of_heat_carrying_phonons_scattering": 13, "tunnelling_percent_of_conductivity": 1}, "ground_state": {"method": "r²SCAN", "program": "dft", "energy_above_hull_meV_per_atom": 44, "magnetic_order": "none"}, "notes_on_the_results": {"notes": ["The conductivity would be 15% higher without four-phonon scattering, and 1% lower in the relaxation-time approximation.", "Our own correction for the longest sound waves, which phono3py's mesh samples poorly, gives 16% of the conductivity.", "By the fitted force constants, the lowest optical mode at Γ is 95 cm⁻¹, moving the atoms mostly perpendicular to c, with 48% of its kinetic energy on Cd, 26% on Ge (26% on Ge1) and 23% on P; and the lowest mode of the waves that double the cell, at q = (1/2, 1/2, 0), is 65 cm⁻¹, moving the atoms mostly perpendicular to c, with 68% of its kinetic energy on Cd, 17% on P and 15% on Ge (15% on Ge2).", "A separate calculation of its harmonic spectrum, by frozen waves, found no imaginary mode at its own wavevectors."]}, "run_times": {"this_property": ["Drawing of randomly displaced supercells: 1 s on 4 vCPUs (AMD EPYC).", "r²SCAN single point, 78 runs: from 7 s (40 atoms, 9 k-points) to 21 s (40 atoms, 24 k-points) on 16 vCPUs (AMD EPYC), summing to 14 min.", "r²SCAN single point, 104 runs: from 12 s (24 atoms, 12 k-points) to 28 s (32 atoms, 12 k-points) on 4 vCPUs (AMD EPYC), summing to 35 min.", "r²SCAN DFPT permittivity and Born charges with their ground state (8 atoms, 5×5×5 k-mesh, further k-points of its own for the field's response): 48 s on 4 vCPUs (Intel Xeon 6975P-C).", "phono3py and FourPhonon, phonon Boltzmann transport with three-phonon scattering and randomly sampled four-phonon processes, after a fit of force constants to given forces (8 atoms, 1,210 three-phonon q-points): 3.3 min on 16 vCPUs (AMD EPYC).", "Together these used 7.1 vCPU-hours."]}}